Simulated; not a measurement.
{"film": "amorphous In–Ga–Zn oxide (In:Ga:Zn = 1:3:6)", "defect": "an oxygen vacancy", "method": "Plane-wave PAW DFT in VASP 6.6.1, with the potentials In_d, Ga_d_GW, Zn, O and H, at 450 eV, in a periodic amorphous cell of about 72 metal atoms, made self-consistent at the one k-point (¼, ¼, ¼). Each run begins with a rough one in PBEsol, which in a charged cell gives a BRMIX warning, as it starts from neutral atoms. Every run is a single point at a structure that r²SCAN relaxed in our DFT code, in a cell that a learned potential had quenched. A defect's structure is a minimum from a search about one site. It needn't be the lowest there, nor its charge the stable one. The cell has one defect for about 100 O, and a uniform background cancels any charge. Its O are matched to the perfect film's by the least movement, which also names any vacant site, and a distance from the defect is from the nearest of that site and its H. r²SCAN and LAK are meta-GGAs, and HSE06 is a screened hybrid. A hyperfine coupling, as ESR or ENDOR sees it, is between the cell's one unpaired electron and a nucleus, with the atoms at rest, scalar relativity and no spin–orbit coupling. It has an isotropic (Fermi contact) part and a dipolar one, and its principal values include both. The core's polarisation is included for O, and left out for the metals. The nuclear g-factors are 5.586 for ¹H, −0.758 for ¹⁷O, 1.231 for ¹¹⁵In, 1.344 for ⁶⁹Ga and 0.350 for ⁶⁷Zn, from PySCF's table. An atom's spin is that within its own sphere, so the atoms' spins add up to less than one, and H's small sphere holds only about 37% of a neutral H atom's. The spread is the share of the atoms over which the spin lies, by the participation ratio of their spins' sizes. The pattern's standard deviation is that in field of all the ESR lines together, resolved splittings included, from the couplings of all the cell's In, Ga and H, taken as those isotopes, over all directions, at a g of 2 and in a much greater field. It isn't one line's width, and where one nucleus gives most of it, ESR may see separate lines. In, Ga and Zn count as bonded to O within 2.65, 2.35 and 2.5 Å, and to H within 2.45, 2.2 and 2.25, and H to O within 1.3.", "film's_making": "The film is modelled by 8 cubic, periodic and stoichiometric cells of 154 atoms, with no surface and no hydrogen of their own. A learned potential cooled each from a melt, at 10 K/ps from 1,900 to 700 K, at no pressure. r²SCAN relaxed the cells to zero pressure, though a cube keeps a shear stress of about 1 GPa, and aged them: it put a vacancy (neutral, and +2) or a proton at each O, or a hydride beside each metal atom, relaxed, undid that and relaxed again, and kept any form that was over 0.04 eV lower with no O–O or metal–metal bond. A wider search can still find lower ones. A sputtered or ALD film isn't made so, and its structure may differ.", "known_errors": "Such a form is almost never the stable one, and many sites have none. Of about 2,100, 99% lay over the mean of the two neighbouring charges in HSE06, and a neutral H atom by 1.7 to 3.2 eV. In eight small radicals in r²SCAN, each element's largest principal values were on average within 3% of those of PySCF with all electrons. In another, whose spin lies in a p orbital of O, r²SCAN's isotropic part there was 50% too large, and HSE06's 4%. At a Zn with spin in its d shell, the core's term that is left out can exceed the isotropic coupling. In six defects' cells in r²SCAN, four k-points moved the largest isotropic coupling by at most 3%, though in three the gap closed, so a larger cell, which wasn't tried, might not hold the electron so. LAK's and HSE06's values are at r²SCAN's structure, and would differ at their own. No second code has repeated a film.", "lab_check": "Against the largest principal values at ten nuclei, of interstitial Zn in ZnSe, H in CaF₂, muonium in MgO and the radicals ZnH, GaO and InO, HSE06's median miss was 5%, with eight within 30%, which passes our bars of 15% and three quarters. r²SCAN's was 5%, and LAK's 6%. But the only Ga and In among them, in GaO and InO, were 46 and 68% too small in HSE06, 30 and 44% in r²SCAN, and 10 and 12% in LAK. We found no measured coupling of a vacancy, or in a film.", "series": "Hyperfine couplings: oxygen vacancies in amorphous In–Ga–Zn oxide (In:Ga:Zn = 1:3:6)", "cell": {"name": "cell 8, site 110", "atoms_with_no_defect": "In7 Ga21 Zn42 O84", "side_Å": 12.48, "film's_density_g/cm³": 5.44}, "charge": "+1", "metals_about_the_vacant_site_in_the_perfect_film": "GaZn3", "atoms_within_4_Å_of_the_defect_or_described_below,_by_their_numbers_in_this_cell,_xyz_in_Å": "the vacant site: 0.00 0.00 0.00; Zn 64: -0.56 -1.69 0.05; Ga 27: 1.06 0.74 -1.25; Zn 54: 1.24 -0.10 2.02; O 80: 0.38 -1.90 1.75; O 104: -2.17 -1.18 1.04; Zn 49: -2.63 0.51 0.22; O 73: 0.89 1.77 2.05; O 122: 2.32 -0.54 -1.77; O 143: 2.88 -0.29 0.99; O 152: 2.05 2.20 -0.69; O 118: 0.30 1.20 -2.85; Zn 37: 2.73 -1.80 -0.39; Ga 8: -0.54 2.81 1.70; O 130: -0.74 -3.02 -1.33; O 89: -2.26 2.10 1.43; O 87: -2.62 1.80 -1.31; Zn 28: -1.66 1.07 -2.92; O 145: -0.34 3.75 0.11; In 6: -1.19 -1.70 3.16; O 147: -2.08 -0.80 -3.10; Zn 57: 3.68 1.36 0.11; Zn 69: 3.83 0.20 -2.63", "electrons": "one more than O²⁻, OH⁻, H⁻ and H₂ need", "spin's_spread": {"r²SCAN": 0.052, "LAK": 0.052, "HSE06": 0.044}, "atom_with_the_most_spin_in_its_sphere": {"r²SCAN": "Ga 27", "LAK": "Ga 27", "HSE06": "Ga 27"}, "nuclei,_which_are_any_H_and_the_atoms_with_the_most_spin_or_contact_density": [{"nucleus": "⁶⁹Ga of atom 27", "neighbours": "O at 1.83, 1.85 and 1.87 Å; nearest metal Zn at 3.01 Å", "from_the_defect_Å": 1.8, "in_the_perfect_film": "O at 1.83, 1.84, 1.86 and 1.86 Å; nearest metal Zn at 3.02 Å", "moved_from_there_Å": 0.12, "spin_in_s,_p_and_d": {"r²SCAN": "0.074 0.096 0.007", "LAK": "0.076 0.093 0.006", "HSE06": "0.077 0.099 0.009"}, "isotropic_coupling_MHz": {"r²SCAN": 1410, "LAK": 1457, "HSE06": 1434}, "principal_values_MHz": {"r²SCAN": [1346, 1347, 1536], "LAK": [1389, 1391, 1591], "HSE06": [1367, 1368, 1566]}}, {"nucleus": "¹⁷O of atom 118", "neighbours_(and_how_many_O_each_metal_has)": "Ga at 1.83 Å (3 O), Zn at 1.97 Å (4 O), Zn at 2.01 Å (4 O), Zn at 2.22 Å (4 O)", "from_the_defect_Å": 3.1, "in_the_perfect_film": "Ga at 1.83 Å (4 O), Zn at 1.97 Å (4 O), Zn at 2.00 Å (4 O), Zn at 2.22 Å (5 O)", "moved_from_there_Å": 0.13, "spin_in_s,_p_and_d": {"r²SCAN": "0.004 0.061 0.000", "LAK": "0.004 0.065 0.000", "HSE06": "0.004 0.057 0.000"}, "isotropic_coupling_MHz": {"r²SCAN": -30.5, "LAK": -32.8, "HSE06": -29.4}, "principal_values_MHz": {"r²SCAN": [-18.2, -18.3, -55.0], "LAK": [-20.5, -20.8, -57.0], "HSE06": [-17.4, -17.8, -53.0]}}, {"nucleus": "⁶⁷Zn of atom 64", "neighbours": "O at 1.92, 1.96 and 1.96 Å; nearest metal Zn at 3.02 Å", "from_the_defect_Å": 1.78, "in_the_perfect_film": "O at 1.94, 1.97, 2.00 and 2.03 Å; nearest metal Zn at 2.86 Å", "moved_from_there_Å": 0.32, "spin_in_s,_p_and_d": {"r²SCAN": "0.019 0.028 0.013", "LAK": "0.017 0.028 0.014", "HSE06": "0.020 0.029 0.010"}, "isotropic_coupling_MHz": {"r²SCAN": 85.1, "LAK": 73.7, "HSE06": 86.4}, "principal_values_MHz": {"r²SCAN": [77.1, 80.6, 97.6], "LAK": [65.0, 68.7, 87.4], "HSE06": [78.6, 81.5, 99.2]}}, {"nucleus": "¹⁷O of atom 122", "neighbours_(and_how_many_O_each_metal_has)": "Ga at 1.87 Å (3 O), Zn at 1.89 Å (3 O), Zn at 1.91 Å (4 O)", "from_the_defect_Å": 2.96, "in_the_perfect_film": "Ga at 1.86 Å (4 O), Zn at 1.88 Å (3 O), Zn at 1.89 Å (4 O)", "moved_from_there_Å": 0.13, "spin_in_s,_p_and_d": {"r²SCAN": "0.006 0.044 0.000", "LAK": "0.006 0.047 0.000", "HSE06": "0.006 0.043 0.000"}, "isotropic_coupling_MHz": {"r²SCAN": -50.9, "LAK": -52.3, "HSE06": -52.0}, "principal_values_MHz": {"r²SCAN": [-41.8, -42.0, -68.7], "LAK": [-43.5, -43.6, -70.0], "HSE06": [-42.8, -43.2, -70.0]}}, {"nucleus": "⁶⁷Zn of atom 69", "neighbours": "O at 1.84, 1.89 and 1.91 Å; nearest metal Zn at 2.97 Å", "from_the_defect_Å": 4.65, "in_the_perfect_film": "O at 1.85, 1.88 and 1.90 Å; nearest metal Zn at 3.00 Å", "moved_from_there_Å": 0.09, "spin_in_s,_p_and_d": {"r²SCAN": "0.003 0.004 0.003", "LAK": "0.003 0.004 0.003", "HSE06": "0.003 0.004 0.002"}, "isotropic_coupling_MHz": {"r²SCAN": 14.9, "LAK": 13.9, "HSE06": 14.0}, "principal_values_MHz": {"r²SCAN": [13.6, 14.8, 16.4], "LAK": [12.6, 13.7, 15.4], "HSE06": [12.9, 13.6, 15.4]}}, {"nucleus": "⁶⁷Zn of atom 54", "neighbours": "O at 1.90, 1.92, 1.94 and 2.02 Å; nearest metal Zn at 3.04 Å", "from_the_defect_Å": 2.38, "in_the_perfect_film": "O at 1.90, 1.92, 1.93 and 2.02 Å; nearest metal Ga at 3.02 Å", "moved_from_there_Å": 0.55, "spin_in_s,_p_and_d": {"r²SCAN": "-0.002 -0.002 0.008", "LAK": "-0.002 -0.002 0.008", "HSE06": "-0.001 -0.001 0.006"}, "isotropic_coupling_MHz": {"r²SCAN": -7.9, "LAK": -8.5, "HSE06": -6.2}, "principal_values_MHz": {"r²SCAN": [-6.3, -7.7, -9.6], "LAK": [-6.9, -8.4, -10.3], "HSE06": [-4.7, -6.3, -7.6]}}], "ESR_pattern's_standard_deviation_mT": {"whole": {"r²SCAN": 56.5, "LAK": 58.4, "HSE06": 57.5}, "without_the_nucleus_that_adds_most": {"r²SCAN": 3.6, "LAK": 2.5, "HSE06": 3.0}}, "run_times": ["r²SCAN single point with spin, and hyperfine couplings, in VASP (153 atoms): 2,027 s on 16 vCPUs (AMD EPYC).", "LAK single point with spin, and hyperfine couplings, in VASP (153 atoms): 2,990 s on 16 vCPUs (AMD EPYC).", "HSE06 single point with spin, and hyperfine couplings, in VASP (153 atoms): 2,504 s on 32 vCPUs (AMD EPYC)."]}